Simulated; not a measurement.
{"formula": "HfZrTi2N4", "space_group": "P2/m", "property": "electric field gradients and quadrupole couplings", "method": {"name": "r²SCAN", "program": "dft", "known_error": "In our tests on 74 crystals, 83 quadrupole couplings of various elements lay typically 10% from the measured ones, and within 25% four times in five, though small ones can be far off."}, "notes": ["The gradients are for atoms at rest. Vzz is the tensor's principal value of largest size. A coupling is the size of eQVzz/h, for the isotope's tabulated quadrupole moment Q (Stone, IAEA, INDC(NDS)-0833, 2021). A site's number counts its element's sites in the structure's order.", "Spin–orbit coupling is left out, which can move the gradients at and beside Hf. In our tests it moved some heavy elements' by next to nothing, and Bi's in Bi₂Se₃ by over half."], "caution": "Some of these results are doubtful; see the notes after them.", "values": {"sites": {"Hf": {"Vzz_1e21_V_per_m2": -1.47, "asymmetry": 0.64, "isotope": "177Hf", "quadrupole_coupling_size_MHz": 120, "highest_NQR_line_MHz": 24.6}, "Zr": {"Vzz_1e21_V_per_m2": 0.43, "asymmetry": 0.89, "isotope": "91Zr", "quadrupole_coupling_size_MHz": 1.84, "highest_NQR_line_MHz": 0.495}, "Ti1": {"Vzz_1e21_V_per_m2": -0.11, "asymmetry": 0.86, "isotope": "49Ti", "quadrupole_coupling_size_MHz": 0.637, "highest_NQR_line_MHz": 0.126}, "Ti2": {"Vzz_1e21_V_per_m2": 0.12, "asymmetry": 0.85, "isotope": "49Ti", "quadrupole_coupling_size_MHz": 0.73, "highest_NQR_line_MHz": 0.144}, "N1": {"Vzz_1e21_V_per_m2": 0.22, "asymmetry": 0.58, "Vzz_axis": "along its bonds to Hf and Ti", "isotope": "14N", "quadrupole_coupling_size_MHz": 0.108, "highest_NQR_line_MHz": 0.096}, "N2": {"Vzz_1e21_V_per_m2": -0.23, "asymmetry": 0.17, "Vzz_axis": "along its bonds to Ti and Zr", "isotope": "14N", "quadrupole_coupling_size_MHz": 0.113, "highest_NQR_line_MHz": 0.09}}}, "structure": {"cell": {"a": 5.366, "b": 3.125, "c": 5.419, "beta": 109.62}, "sites": [["Hf", "1a", 0, 0, 0], ["Zr", "1f", 0, 0.5, 0.5], ["Ti", "1e", 0.5, 0.5, 0], ["Ti", "1g", 0.5, 0, 0.5], ["N", "2m", 0.2634, 0, 0.7587], ["N", "2n", 0.2604, 0.5, 0.2495]], "relaxed_in": "r²SCAN", "starting_structure": "a calculated one from the Alexandria database"}, "ground_state": {"method": "r²SCAN", "program": "dft", "energy_above_hull_meV_per_atom": 68, "magnetic_order": "none"}, "notes_on_the_results": {"notes": ["By Löwdin's projections, N1's p orbital along the axis of Vzz holds 1.43 electrons, and the two across it 1.43 each on average; N2's p orbital along the axis of Vzz holds 1.43 electrons, and the two across it 1.43 each on average. These counts move charge from anions to cations, so they compare only between sites with like neighbours, and to about 0.03 electron. In our tests an imbalance of under 0.2 electron followed the gradient poorly.", "At Hf, Zr, Ti1 and Ti2, a coarser mesh of k-points may change the gradient by up to a quarter, or by 0.04 × 10²¹ V/m² where it is small.", "Where the asymmetry is near 1, Vzz's sign and axis say little."]}, "run_times": {"this_property": ["r²SCAN single point with electric field gradients, 2 runs (8 atoms): 18 s (2,000 k-points) and 30 s (4,394 k-points) on 16 vCPUs (AMD EPYC).", "r²SCAN single point (8 atoms, 1,008 k-points): 9 s on 16 vCPUs (AMD EPYC).", "Together these used 15 vCPU-minutes."]}}